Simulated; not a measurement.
{"material": "amorphous Zr₀.₈Sc₀.₂O₁.₉ on 4H-SiC", "family": "amorphous insulators on GaN and silicon carbide", "design": {"channel": "4H-SiC", "host": "Zr", "guest": "Sc", "share": 0.2, "nitrogen": 0}, "what": "one cell of amorphous Zr₀.₈Sc₀.₂O₁.₉", "formula": "Sc6Zr24O57", "method": "Quenched from the melt with the learned potential PET-MAD, which also gave the vibrations, and relaxed with its cell in r²SCAN (our DFT code). The gap with vibrations is from one snapshot, so its difference from the gap at rest is noisy. A gap is at Γ. It passes over one filled level for every 20 anions, and up to as many empty ones that are spread over fewer than ten atoms. The optical permittivity is from r²SCAN in VASP.", "check_against_measurements": {"summary": "Barriers for holes were compared with 18 photoemission values from three groups, mostly of simple oxides on GaN. A change of insulator within one group's values was 0.63 eV off, against 1.03 eV for predicting no change, but among the metal oxides alone it was hardly better than predicting no change. Barriers for electrons failed the same check (1.6 eV off, no better than no change), and oxynitrides, the interface's own dipole and the other properties are unchecked.", "properties": {"barrier for holes": {"bar": "missed, with an error in a change of 0.63 eV, where 0.5 was allowed and predicting no change gives 1.03", "least_change_taken_as_resolved": "0.65 eV"}}, "failed": {"barrier for electrons": "an error in a change of 1.63 eV, against a bar of 0.50 and 1.60 for predicting no change"}}, "known_limit": "Against 12 measured cases on GaN and SiC, ten of this method's conduction edges were within about 0.8 eV, as often high as low. MgO's was about 3 eV too low, and that of an oxide of Al and Ti 1.5 eV too high. So a change in the barrier for electrons between insulators was no better than predicting none.", "caveats": ["By our own rule, a cell is partly crystallised if its cations' strongest Bragg peak is over half a perfect crystal's. Glassy ones have 0.15 to 0.4 of it, and some lie between.", "The hybrid's gaps of these glasses can miss those of real films by about 2 eV either way. Silica's is 9.9 eV against a measured 8.9 (Afanas'ev and Stesmans, 2000), and MgO's barriers on GaN are 2.3 eV for holes and 0.1 for electrons, against a measured 1.2 and 2.8 (Supardan and colleagues, 2019)."], "quench_ps": 14.4, "partly_crystallised": false, "density_g_cm3": 4.954, "optical_permittivity_zz": 4.478, "gap_ev": {"r2scan": 4.343, "hse06": 5.413, "dielectric_dependent_pbe0": 5.925, "dielectric_dependent_pbe0_with_vibrations": 5.818}, "cations": {"Sc": {"anions_around": 6.167, "median_bond_angstrom": 2.119}, "Zr": {"anions_around": 6.417, "median_bond_angstrom": 2.112}}, "largest_force_left_ev_angstrom": 0.045, "structure_from_learned_potential": {"lattice_angstrom": [[10.373, 0.0, 0.0], [0.0, 10.373, 0.0], [0.0, 0.0, 10.373]], "sites_fractional": [["O", 0.1487, 0.8332, 0.4883], ["O", 0.1904, 0.9276, 0.8737], ["Zr", 0.1812, 0.5126, 0.0884], ["Sc", 0.7403, 0.2133, 0.6339], ["O", 0.6317, 0.9732, 0.4663], ["Zr", 0.4976, 0.0289, 0.8823], ["Zr", 0.9125, 0.3563, 0.8826], ["O", 0.6116, 0.6786, 0.1145], ["O", 0.8711, 0.9673, 0.8663], ["O", 0.0856, 0.7207, 0.7431], ["O", 0.4193, 0.0673, 0.3537], ["O", 0.3524, 0.0894, 0.0135], ["O", 0.7721, 0.5047, 0.2483], ["O", 0.7582, 0.2244, 0.4099], ["O", 0.3296, 0.6998, 0.6739], ["Sc", 0.5989, 0.7359, 0.9303], ["O", 0.5778, 0.159, 0.1778], ["O", 0.5481, 0.2319, 0.5811], ["Zr", 0.0256, 0.1626, 0.1804], ["Zr", 0.0512, 0.1418, 0.5742], ["Zr", 0.7621, 0.9029, 0.7128], ["Sc", 0.4738, 0.0541, 0.5531], ["O", 0.2065, 0.1128, 0.2351], ["Zr", 0.4876, 0.7106, 0.5457], ["O", 0.5945, 0.5568, 0.8537], ["O", 0.5444, 0.4061, 0.1047], ["O", 0.3468, 0.3128, 0.3633], ["O", 0.3969, 0.9873, 0.7235], ["Zr", 0.2693, 0.8512, 0.0375], ["Zr", 0.2746, 0.2644, 0.905], ["O", 0.1785, 0.1812, 0.767], ["Zr", 0.2042, 0.5586, 0.709], ["O", 0.9272, 0.3206, 0.2377], ["O", 0.7876, 0.7256, 0.8408], ["Zr", 0.0427, 0.0566, 0.8693], ["Zr", 0.2287, 0.8885, 0.6749], ["Zr", 0.2144, 0.4364, 0.4264], ["O", 0.4676, 0.2488, 0.8622], ["Zr", 0.4873, 0.3921, 0.5041], ["O", 0.5787, 0.3989, 0.3387], ["O", 0.3965, 0.8703, 0.4817], ["O", 0.4251, 0.8318, 0.9373], ["O", 0.387, 0.5659, 0.413], ["Zr", 0.715, 0.3003, 0.2148], ["Zr", 0.7476, 0.5774, 0.6914], ["O", 0.2219, 0.4567, 0.8782], ["O", 0.0631, 0.3129, 0.4703], ["O", 0.7671, 0.3193, 0.0101], ["O", 0.3082, 0.4219, 0.6092], ["O", 0.8246, 0.4747, 0.5403], ["Sc", 0.003, 0.7235, 0.5357], ["O", 0.0507, 0.9727, 0.682], ["Zr", 0.2348, 0.9674, 0.3692], ["Zr", 0.8023, 0.0414, 0.3816], ["O", 0.3451, 0.6016, 0.1335], ["O", 0.5961, 0.7843, 0.6963], ["O", 0.9251, 0.6686, 0.3623], ["O", 0.0241, 0.9959, 0.0656], ["O", 0.6457, 0.9315, 0.9641], ["O", 0.9295, 0.5244, 0.7804], ["O", 0.5769, 0.5382, 0.5948], ["Zr", 0.599, 0.3811, 0.9208], ["O", 0.1144, 0.5004, 0.2728], ["O", 0.0965, 0.5548, 0.5415], ["O", 0.8313, 0.1088, 0.1848], ["O", 0.0479, 0.2333, 0.9822], ["Zr", 0.778, 0.7005, 0.2364], ["Sc", 0.5321, 0.9031, 0.3085], ["Sc", 0.8199, 0.9505, 0.0622], ["O", 0.6431, 0.0649, 0.7363], ["O", 0.8757, 0.7591, 0.0785], ["O", 0.9366, 0.2168, 0.7375], ["O", 0.5865, 0.7123, 0.361], ["O", 0.2376, 0.0683, 0.5405], ["O", 0.8473, 0.0503, 0.5784], ["O", 0.0105, 0.054, 0.3804], ["Zr", 0.3908, 0.1993, 0.2038], ["Zr", 0.968, 0.6749, 0.915], ["O", 0.2688, 0.3309, 0.0961], ["Zr", 0.9236, 0.4644, 0.3788], ["O", 0.3343, 0.8705, 0.221], ["Zr", 0.5025, 0.5602, 0.2344], ["O", 0.9902, 0.5042, 0.0102], ["O", 0.1447, 0.7032, 0.0137], ["O", 0.7336, 0.365, 0.7675], ["O", 0.7316, 0.897, 0.2481], ["O", 0.8253, 0.7525, 0.5979]]}, "structure_after_r2scan": {"lattice_angstrom": [[10.637, 0.179, -0.084], [0.179, 10.567, -0.026], [-0.084, -0.026, 10.056]], "sites_fractional": [["O", 0.1532, 0.8348, 0.4864], ["O", 0.1993, 0.9099, 0.8867], ["Zr", 0.1787, 0.5066, 0.083], ["Sc", 0.7321, 0.2038, 0.6327], ["O", 0.6295, 0.9773, 0.4659], ["Zr", 0.5008, 0.0304, 0.8879], ["Zr", 0.9055, 0.3482, 0.8818], ["O", 0.6036, 0.6931, 0.1223], ["O", 0.8769, 0.9759, 0.8649], ["O", 0.0692, 0.7038, 0.7439], ["O", 0.418, 0.0591, 0.3479], ["O", 0.3607, 0.1056, 0.0096], ["O", 0.7762, 0.5115, 0.2442], ["O", 0.7494, 0.2199, 0.4183], ["O", 0.3255, 0.707, 0.6847], ["Sc", 0.6097, 0.7408, 0.9294], ["O", 0.5717, 0.1812, 0.1752], ["O", 0.5435, 0.2317, 0.5725], ["Zr", 0.015, 0.1585, 0.1902], ["Zr", 0.0428, 0.1346, 0.5772], ["Zr", 0.7613, 0.9041, 0.7138], ["Sc", 0.4769, 0.0566, 0.5564], ["O", 0.2001, 0.1177, 0.2403], ["Zr", 0.4772, 0.7051, 0.5477], ["O", 0.6185, 0.5633, 0.8561], ["O", 0.5524, 0.4279, 0.0985], ["O", 0.3577, 0.3158, 0.3614], ["O", 0.3949, 0.9978, 0.7284], ["Zr", 0.2885, 0.8013, 0.0378], ["Zr", 0.286, 0.2656, 0.8949], ["O", 0.176, 0.169, 0.7795], ["Zr", 0.2064, 0.5666, 0.7083], ["O", 0.9165, 0.3171, 0.2492], ["O", 0.7913, 0.7376, 0.8358], ["Zr", 0.0525, 0.045, 0.8845], ["Zr", 0.238, 0.8981, 0.6761], ["Zr", 0.2115, 0.4156, 0.4329], ["O", 0.4712, 0.2589, 0.8528], ["Zr", 0.4894, 0.397, 0.5044], ["O", 0.5862, 0.4155, 0.3415], ["O", 0.3968, 0.8738, 0.4896], ["O", 0.4405, 0.8368, 0.9356], ["O", 0.389, 0.5688, 0.4094], ["Zr", 0.7112, 0.3081, 0.2184], ["Zr", 0.7462, 0.5953, 0.6804], ["O", 0.2169, 0.4545, 0.8714], ["O", 0.0691, 0.3067, 0.4747], ["O", 0.7635, 0.3205, 0.0115], ["O", 0.3137, 0.425, 0.6118], ["O", 0.8299, 0.4933, 0.5318], ["Sc", 0.0087, 0.7295, 0.5335], ["O", 0.0597, 0.9706, 0.6876], ["Zr", 0.2382, 0.9662, 0.3659], ["Zr", 0.7958, 0.0405, 0.3813], ["O", 0.3438, 0.6121, 0.1103], ["O", 0.6014, 0.7773, 0.6876], ["O", 0.9324, 0.6717, 0.3549], ["O", 0.0174, 0.9898, 0.0802], ["O", 0.6551, 0.9334, 0.9577], ["O", 0.901, 0.521, 0.7892], ["O", 0.5749, 0.5384, 0.6002], ["Zr", 0.6027, 0.3864, 0.9121], ["O", 0.1195, 0.4879, 0.2713], ["O", 0.1031, 0.5558, 0.5347], ["O", 0.8225, 0.1094, 0.1854], ["O", 0.0318, 0.2233, 0.9911], ["Zr", 0.7744, 0.702, 0.2416], ["Sc", 0.5355, 0.8972, 0.3116], ["Sc", 0.8237, 0.9497, 0.0619], ["O", 0.6325, 0.0595, 0.7293], ["O", 0.8667, 0.7539, 0.079], ["O", 0.9368, 0.2195, 0.7286], ["O", 0.5843, 0.7138, 0.3705], ["O", 0.2328, 0.0672, 0.5394], ["O", 0.845, 0.0415, 0.5841], ["O", 0.9991, 0.057, 0.3835], ["Zr", 0.3862, 0.1937, 0.2015], ["Zr", 0.9607, 0.6636, 0.9176], ["O", 0.2773, 0.3336, 0.0897], ["Zr", 0.9306, 0.4724, 0.3732], ["O", 0.3361, 0.8644, 0.2168], ["Zr", 0.501, 0.5678, 0.2312], ["O", 0.9954, 0.4915, 0.0119], ["O", 0.1329, 0.6911, 0.0137], ["O", 0.7291, 0.3497, 0.7614], ["O", 0.728, 0.8975, 0.2489], ["O", 0.8299, 0.7629, 0.5885]]}, "run_times": ["r²SCAN and HSE06 on the channel's crystal in our DFT code (8 atoms): 8 s on 16 vCPUs (Intel Xeon).", "melt, quench and vibrations of the glass with PET-MAD, 6 runs (87 atoms): 1,671 to 1,768 s each on 4 vCPUs (AMD EPYC).", "r²SCAN relaxation of the glass in our DFT code, 6 runs (87 atoms): 64 to 250 s each on 16 vCPUs (AMD EPYC, Intel Xeon).", "levels of the glass in our DFT code, once with HSE06 and twice with dielectric-dependent PBE0, 6 runs (87 atoms): 143 to 413 s each on 16 vCPUs (AMD EPYC).", "melt and quench of the insulator on the channel with PET-MAD, 10 runs (267 atoms): 776 to 1,141 s each on 16 vCPUs (AMD EPYC, Intel Xeon).", "r²SCAN relaxation of the stack in our DFT code, 10 runs (363 atoms): 185 to 467 s each on 16 vCPUs (AMD EPYC, Intel Xeon)."]}